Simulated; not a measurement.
{"material": "amorphous SiO₂/largely crystalline HfO₂ with an oxide layer of 75% Tc and 25% Ba", "family": "dipole layers between amorphous silica and largely crystalline hafnia", "design": {"dopant": "Tc", "codopant": "Ba", "share": 25}, "added_cations_1e14_per_cm2": {"Ba": 1.81, "Tc": 5.44}, "method": "Learned potentials made this structure. NEP89 quenched the two films, and PET-MAD relaxed them, and then, with every mass set to 25 u, melted the middle of the stack at 5000 K, held it at 3200 K for 4.5 ps, cooled it to 1400 K in 9 ps and then to 100 K, and relaxed it. r²SCAN at 500 eV (PAW, Γ point, dipole correction) then relaxed it for up to 12 steps, towards 0.12 eV/Å. Atoms tagged 0 stayed where the potentials put them, and those tagged 2 moved as one body. The undoped stacks' and crystalline oxides' values were calculated beforehand in the DFT code, with the same PAW files. A threshold shift is the vacuum step of a blank, which is the same stack with a layer of HfO₂, less this stack's. In trials with Tc alone, no chain of bonds joined the silica to the hafnia in 8 of 11 cells. The shift of such a cell is that of two separate faces with the oxide between them, and not of a bonded gate stack.", "check_against_measurements": "This method missed its check: for six elements, differences between mean shifts were 0.32 V off, where 0.25 was allowed and predicting no change gives 0.44. That supports a large change's direction, and not its size. The other quantities are unchecked. No measured shift was compared for Ba. No measured shift was compared for Tc.", "limits": "There is no silicon channel, gate metal or fixed charge, and the layer was put at the interface by hand. The potentials have no explicit long-range electrostatics. PET-MAD's energies favour large dipoles more than r²SCAN's do, so it probably exaggerates differences between layers. The slab's free faces can set its gap. The melt's height is fixed by an assumed volume for each oxide, which the added thickness mostly repeats.", "note": "This is one small glass. Its step scatters from glass to glass by 0.6 to 1.2 V, depending on the layer, so only the mean of many is a prediction. A state's shares are as the DFT code divides it among the atoms, and another division would give other shares.", "zero_of_the_shifts": "The blank only adds HfO₂ to HfO₂, which should shift nothing, yet its vacuum step lies 0.26 ± 0.05 V from that of the stack with no layer, for an unknown cause. So the zero of these shifts is unsure by about that much, and those from the blank were mostly more negative than the measured ones.", "r2SCAN": {"vacuum_step_hafnia_less_silica_eV": -0.453, "slab_gap_eV": 1.381, "highest_filled_state_shares": {"Si": 0.0, "O": 0.96, "Hf": 0.04, "Tc": 0.0, "Ba": 0.0}, "lowest_empty_state_shares": {"Si": 0.0, "O": 0.48, "Hf": 0.03, "Tc": 0.49, "Ba": 0.0}, "threshold_shift_V": -1.465, "largest_force_left_eV_per_angstrom": 0.625, "dopants": {"Ba": {"effective_coordination_number": 5.58, "oxygen_bond_angstrom": 2.762, "share_of_its_oxygens_on_Si": 0.27, "share_of_its_oxygens_on_Hf": 0.45}, "Tc": {"effective_coordination_number": 4.01, "oxygen_bond_angstrom": 1.731, "share_of_its_oxygens_on_Si": 0.04, "share_of_its_oxygens_on_Hf": 0.36}}, "Si_O_Si_bridges": 47, "oxygens_on_one_Si": 2, "O_O_bonds": 0}, "structure_from_the_learned_potentials": {"cell_angstrom": [10.5, 10.5, 32.0], "elements": "Si Si O O Si O Si O O O O O Si O O O Si O O O O Si O O Si O O O O O Si O O O O O O Si O O Si O O O Si O O O O O O Si O Si O O O Si O Si Si O Si Si Si Si Si O Si O Si O O O O Hf O Hf O O Hf O O Hf Hf Hf O Hf Hf O Hf O O O O O O O O Hf Hf O O O Hf Hf O Hf O O O O O Hf O O Hf Hf O O O Hf O O O O O Hf O O O Hf Hf O O O O Hf Hf Hf O O O O O O O O O O O O O O O O Tc O O O Tc Tc O O Ba O O Ba O Tc Tc O O O Tc", "tags": "1110110010101001010011110011100110001110111001110010000001111010000001102221222211111211211112222121222122122211211222111121112111222122112121211111111111111111111111111111111", "positions_angstrom": [[0.335, 7.553, 13.047], [10.315, 4.91, 11.428], [9.147, 7.792, 10.221], [8.092, 8.083, 7.943], [0.245, 2.965, 9.232], [0.494, 6.291, 11.94], [3.524, 4.917, 7.969], [3.116, 3.634, 7.024], [2.312, 9.87, 10.734], [4.098, 6.416, 5.477], [4.332, 2.641, 11.525], [0.769, 2.7, 6.048], [1.985, 10.248, 12.295], [2.774, 8.664, 6.447], [2.64, 6.227, 7.61], [7.47, 1.549, 10.036], [5.498, 5.743, 6.109], [0.337, 4.457, 9.936], [1.29, 6.825, 5.521], [4.812, 10.078, 6.041], [4.42, 8.177, 10.417], [4.817, 3.371, 10.131], [9.941, 9.82, 15.925], [4.83, 0.142, 10.648], [6.309, 0.128, 6.235], [5.06, 5.32, 7.616], [4.99, 7.234, 12.92], [6.286, 6.341, 10.759], [3.694, 4.417, 9.537], [6.863, 2.955, 7.678], [2.055, 2.389, 7.004], [5.046, 2.166, 9.087], [1.378, 8.828, 12.884], [10.346, 6.828, 7.862], [1.585, 2.335, 8.562], [8.13, 5.674, 8.956], [0.861, 0.929, 12.541], [7.695, 1.053, 11.577], [6.279, 1.066, 12.423], [6.619, 6.899, 6.053], [10.327, 2.069, 12.006], [10.349, 1.939, 10.39], [6.865, 8.549, 11.663], [3.594, 10.123, 8.476], [2.75, 7.057, 6.216], [8.632, 5.043, 11.418], [6.35, 3.964, 10.319], [8.62, 10.224, 11.365], [6.418, 1.572, 5.476], [9.166, 7.465, 5.621], [8.751, 1.974, 12.417], [3.431, 10.082, 6.87], [10.021, 4.987, 6.111], [7.791, 7.989, 6.336], [2.642, 0.963, 6.506], [6.151, 4.342, 5.502], [6.517, 0.387, 7.82], [5.563, 7.595, 11.463], [9.288, 8.084, 12.753], [3.758, 9.635, 10.012], [4.698, 1.087, 11.942], [9.66, 3.036, 8.031], [7.36, 5.228, 10.342], [9.029, 7.041, 8.782], [10.364, 6.546, 6.251], [6.956, 3.012, 6.045], [6.589, 1.735, 8.706], [8.534, 3.008, 5.649], [9.867, 3.431, 6.456], [0.186, 3.632, 12.404], [8.47, 8.633, 11.46], [7.341, 9.453, 5.782], [5.98, 7.341, 26.518], [8.372, 9.09, 24.511], [3.172, 0.34, 26.466], [1.346, 2.125, 19.537], [5.651, 2.091, 24.707], [9.789, 0.337, 24.996], [5.979, 0.341, 26.518], [3.123, 9.092, 24.509], [9.191, 8.927, 22.288], [5.226, 8.391, 20.259], [9.59, 8.273, 18.367], [2.049, 5.195, 19.678], [4.608, 9.146, 21.983], [7.124, 9.09, 26.096], [4.815, 0.66, 16.528], [8.583, 4.274, 20.926], [4.538, 7.341, 24.991], [2.49, 5.633, 14.867], [3.277, 2.324, 22.326], [9.699, 3.992, 22.8], [9.759, 0.312, 22.865], [5.651, 5.59, 24.706], [3.122, 2.092, 24.509], [0.73, 0.337, 26.522], [3.122, 5.594, 24.509], [4.538, 3.875, 22.697], [8.42, 3.842, 26.47], [4.916, 5.583, 21.689], [1.875, 5.588, 26.096], [5.979, 3.842, 26.52], [0.4, 9.089, 24.708], [10.072, 7.245, 22.891], [7.125, 5.59, 26.097], [1.875, 2.088, 26.096], [8.827, 5.742, 19.141], [7.124, 2.09, 26.097], [0.73, 3.839, 26.524], [3.17, 3.84, 26.464], [6.867, 5.196, 21.349], [6.912, 7.545, 18.237], [8.372, 2.092, 24.512], [1.576, 9.099, 19.808], [8.049, 7.964, 20.777], [3.172, 7.341, 26.467], [9.788, 7.338, 24.997], [4.539, 3.842, 24.992], [4.36, 0.586, 22.747], [10.47, 9.061, 20.864], [2.841, 9.233, 21.244], [0.974, 5.448, 22.609], [0.4, 5.588, 24.71], [5.319, 5.427, 14.877], [2.391, 5.286, 17.488], [1.34, 0.276, 18.774], [0.399, 2.089, 24.711], [9.23, 3.836, 17.712], [2.296, 7.27, 19.213], [1.703, 1.295, 21.482], [0.732, 7.338, 26.521], [1.876, 9.087, 26.095], [9.788, 3.838, 24.997], [2.804, 3.344, 20.352], [8.421, 7.341, 26.471], [8.421, 0.339, 26.469], [4.774, 7.298, 22.782], [4.317, 7.512, 18.724], [4.539, 0.342, 24.993], [0.084, 2.119, 22.424], [5.65, 9.091, 24.706], [1.643, 3.507, 22.864], [8.372, 5.592, 24.511], [4.404, 5.659, 19.648], [8.008, 3.414, 19.231], [3.447, 0.417, 12.815], [7.671, 10.286, 17.401], [7.645, 2.414, 21.759], [10.381, 5.194, 16.441], [7.958, 0.934, 14.946], [0.24, 5.306, 20.773], [0.228, 6.875, 14.483], [6.936, 10.057, 22.058], [4.788, 6.89, 16.9], [3.707, 8.218, 14.985], [0.726, 3.83, 18.649], [5.026, 7.166, 14.9], [2.65, 5.81, 21.605], [9.58, 1.95, 17.087], [7.764, 4.348, 16.559], [1.468, 6.036, 16.153], [8.35, 7.434, 19.135], [2.217, 0.24, 16.024], [3.084, 2.029, 18.018], [8.35, 5.827, 14.618], [10.1, 2.513, 20.58], [3.526, 9.449, 18.261], [5.38, 4.18, 17.375], [5.624, 1.252, 20.157], [8.789, 0.477, 16.337], [7.09, 0.959, 20.975], [6.538, 7.941, 15.049], [1.531, 7.647, 16.617], [8.261, 0.459, 19.887], [3.314, 0.449, 17.264]]}, "structure_after_r2SCAN": {"cell_angstrom": [10.5, 10.5, 32.0], "elements": "Si Si O O Si O Si O O O O O Si O O O Si O O O O Si O O Si O O O O O Si O O O O O O Si O O Si O O O Si O O O O O O Si O Si O O O Si O Si Si O Si Si Si Si Si O Si O Si O O O O Hf O Hf O O Hf O O Hf Hf Hf O Hf Hf O Hf O O O O O O O O Hf Hf O O O Hf Hf O Hf O O O O O Hf O O Hf Hf O O O Hf O O O O O Hf O O O Hf Hf O O O O Hf Hf Hf O O O O O O O O O O O O O O O O Tc O O O Tc Tc O O Ba O O Ba O Tc Tc O O O Tc", "tags": "1110110010101001010011110011100110001110111001110010000001111010000001102221222211111211211112222121222122122211211222111121112111222122112121211111111111111111111111111111111", "positions_angstrom": [[0.353, 7.587, 12.959], [10.35, 4.904, 11.4], [9.18, 7.809, 10.194], [8.092, 8.083, 7.943], [0.249, 2.964, 9.223], [0.507, 6.306, 11.88], [3.524, 4.917, 7.969], [3.116, 3.634, 7.024], [2.377, 9.853, 10.726], [4.098, 6.416, 5.477], [4.37, 2.628, 11.518], [0.769, 2.7, 6.048], [2.036, 10.257, 12.272], [2.774, 8.664, 6.447], [2.64, 6.227, 7.61], [7.48, 1.582, 10.03], [5.498, 5.743, 6.109], [0.364, 4.458, 9.909], [1.29, 6.825, 5.521], [4.812, 10.078, 6.041], [4.511, 8.166, 10.232], [4.822, 3.367, 10.122], [8.396, 10.611, 14.789], [4.875, 0.12, 10.653], [6.309, 0.128, 6.235], [5.06, 5.32, 7.616], [4.853, 7.448, 12.769], [6.336, 6.319, 10.842], [3.694, 4.41, 9.534], [6.863, 2.955, 7.678], [2.055, 2.389, 7.004], [5.044, 2.157, 9.079], [1.396, 8.844, 12.827], [10.346, 6.828, 7.862], [1.585, 2.335, 8.562], [8.13, 5.674, 8.956], [0.913, 0.941, 12.499], [7.73, 1.067, 11.562], [6.323, 1.061, 12.414], [6.619, 6.899, 6.053], [10.36, 2.072, 11.996], [10.338, 1.947, 10.381], [6.889, 8.577, 11.588], [3.594, 10.123, 8.476], [2.75, 7.057, 6.216], [8.665, 5.017, 11.396], [6.351, 3.966, 10.296], [8.656, 10.254, 11.295], [6.418, 1.572, 5.476], [9.166, 7.465, 5.621], [8.79, 1.961, 12.43], [3.431, 10.082, 6.87], [10.021, 4.987, 6.111], [7.791, 7.989, 6.336], [2.642, 0.963, 6.506], [6.151, 4.342, 5.502], [6.517, 0.387, 7.82], [5.576, 7.638, 11.373], [9.305, 8.122, 12.69], [3.808, 9.624, 9.983], [4.739, 1.079, 11.938], [9.66, 3.036, 8.031], [7.377, 5.215, 10.342], [9.029, 7.041, 8.782], [10.364, 6.546, 6.251], [6.956, 3.012, 6.045], [6.589, 1.735, 8.706], [8.534, 3.008, 5.649], [9.867, 3.431, 6.456], [0.234, 3.634, 12.375], [8.487, 8.67, 11.402], [7.341, 9.453, 5.782], [5.918, 7.306, 26.23], [8.311, 9.055, 24.223], [3.111, 0.305, 26.178], [1.29, 2.158, 19.248], [5.59, 2.056, 24.419], [9.728, 0.302, 24.708], [5.918, 0.306, 26.231], [3.061, 9.056, 24.221], [9.215, 8.882, 21.978], [5.037, 8.624, 19.997], [8.912, 8.763, 17.958], [2.013, 5.203, 19.421], [4.429, 9.141, 21.792], [7.062, 9.055, 25.808], [4.305, 0.501, 15.906], [8.588, 4.338, 20.766], [4.476, 7.306, 24.704], [2.558, 5.83, 14.677], [3.266, 2.307, 22.013], [9.702, 3.953, 22.559], [9.763, 0.251, 22.543], [5.59, 5.555, 24.418], [3.06, 2.057, 24.221], [0.669, 0.302, 26.234], [3.06, 5.559, 24.222], [4.53, 3.838, 22.409], [8.359, 3.806, 26.182], [4.884, 5.559, 21.437], [1.814, 5.553, 25.809], [5.918, 3.807, 26.232], [0.339, 9.054, 24.421], [10.066, 7.217, 22.591], [7.063, 5.555, 25.809], [1.814, 2.053, 25.808], [8.987, 6.114, 18.796], [7.063, 2.054, 25.809], [0.668, 3.804, 26.236], [3.109, 3.805, 26.177], [6.874, 5.301, 21.085], [6.564, 7.346, 18.223], [8.31, 2.056, 24.224], [1.55, 9.113, 19.557], [7.849, 8.111, 20.563], [3.11, 7.306, 26.18], [9.726, 7.303, 24.709], [4.477, 3.806, 24.704], [4.246, 0.553, 22.508], [10.323, 8.898, 20.396], [2.627, 9.18, 21.135], [0.985, 5.412, 22.369], [0.338, 5.553, 24.422], [5.35, 5.629, 14.563], [2.384, 5.338, 17.269], [1.24, 0.298, 18.531], [0.338, 2.054, 24.424], [9.184, 4.072, 17.451], [2.262, 7.283, 19.024], [1.692, 1.282, 21.166], [0.67, 7.303, 26.233], [1.815, 9.052, 25.808], [9.726, 3.803, 24.71], [2.765, 3.356, 20.027], [8.36, 7.306, 26.183], [8.36, 0.304, 26.181], [4.725, 7.269, 22.504], [4.271, 7.557, 18.522], [4.478, 0.307, 24.706], [0.085, 2.075, 22.133], [5.589, 9.056, 24.418], [1.637, 3.468, 22.561], [8.31, 5.557, 24.224], [4.377, 5.716, 19.409], [8.066, 3.669, 19.006], [3.482, 0.424, 12.805], [6.933, 10.925, 17.121], [7.617, 2.52, 21.522], [10.458, 5.134, 16.096], [6.668, 2.292, 15.157], [0.202, 5.3, 20.54], [0.215, 6.926, 14.39], [6.753, 10.232, 21.827], [4.634, 6.994, 16.608], [3.615, 8.412, 14.738], [0.647, 3.862, 18.362], [4.941, 7.353, 14.755], [2.642, 5.77, 21.351], [9.103, 2.224, 16.58], [7.724, 4.825, 16.442], [1.451, 6.113, 15.927], [8.121, 7.622, 18.893], [1.659, 0.128, 15.863], [2.889, 2.015, 17.599], [8.201, 5.954, 14.321], [10.061, 2.505, 20.321], [3.338, 9.446, 17.954], [5.255, 4.315, 16.869], [5.373, 1.552, 20.127], [7.77, 1.225, 15.893], [6.904, 1.116, 20.766], [6.444, 8.146, 14.883], [1.372, 7.671, 16.558], [7.96, 0.618, 19.564], [2.953, 0.392, 16.898]]}, "run_times": ["melt and quench of 2 cells with the learned potential PET-MAD, 64 runs (175 atoms): 2,248 to 10,662 s each on 4 vCPUs (AMD EPYC, Intel Xeon).", "r²SCAN relaxation, 127 runs (175 atoms): 218 to 2,602 s each on 16 vCPUs (AMD EPYC, Intel Xeon).", "HSE06 single point, 2 runs (175 atoms): 895 to 1,028 s each on 16 vCPUs (AMD EPYC)."]}